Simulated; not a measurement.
{"formula": "KSc2F7", "space_group": "Cmmm", "property": "point defect", "of": {"defect": "interstitial H"}, "method": {"name": "HSE06 supercell at one k-point, with the atoms held where r²SCAN left them after a search in PBEsol, and corrected for its size", "program": "VASP 6.6.1, with our DFT code for the band gap and the permittivities, and pydefect 0.10.1 for the correction", "known_error": "Hydrogen's levels were 0.09 eV from measured ones on average in eight semiconductors, though in wide gaps it came out deep where a shallow state is also seen."}, "notes": ["Charges from +1 to −1 were calculated, in a supercell of 60 atoms whose images lie 10.2 Å apart. There, at one mean-value k-point, away from Γ, VASP relaxed eleven defect structures with PBEsol, and then, with r²SCAN, the best at each charge that the defect held. A relaxation stops, often at its first step in the second functional, once it is predicted to gain under 4 meV more in the first or 8 meV in the second, and that gain is counted. One that runs out of steps may have up to 50 meV left. The size correction (after Kumagai and Oba) uses a static permittivity of 7.5 to 11.6 by axis.", "Only its likeliest places were calculated, so a lower one may have been missed. Only the nearest neighbours are listed, so longer bonds may be left out.", "The remaining notes are on the crystal's structure and ground state.", "The gap of a halide in r²SCAN is typically 25 to 35% too narrow, by our tests."], "caution": "Some of these results are doubtful; see the notes after them.", "structure": {"cell": {"a": 6.525, "b": 10.59, "c": 4.043}, "sites": [["K", "2a", 0, 0, 0], ["Sc", "4j", 0, 0.3068, 0.5], ["F", "2c", 0.5, 0, 0.5], ["F", "4i", 0, 0.2968, 0], ["F", "8q", 0.1893, 0.1444, 0.5]], "relaxed_in": "r²SCAN", "starting_structure": "a calculated one from the Materials Project"}, "values": {"host_band_gap_eV": 8.34, "stable_charges": [1, -1], "transition_levels": [{"charges": "+1/-1", "above_valence_band_eV": 6.08, "below_conduction_band_eV": 2.26}]}, "ground_state": {"method": "r²SCAN", "program": "our DFT code", "energy_above_hull_meV_per_atom": 0, "magnetic_order": "none"}, "notes_on_the_results": {"notes": ["VASP then ran HSE06 on three of the defect's structures and on the perfect cell, with the atoms held. Those are the states that were stable in r²SCAN or might become so, and the hybrid hasn't tested any other charge. The valence-band top is the perfect cell's highest level, moved by r²SCAN's step from its k-point to the true top, and the gap of 8.3 eV is HSE06's by our DFT code.", "As the Fermi level rises through the gap, the defect's charge goes from +1 to −1. (+1/−1) lies 6.08 eV above the valence-band top and 2.26 eV below the conduction-band bottom. It takes more than one electron at once (negative U), and there the charge 0 lies 0.94 eV higher.", "Counting from the valence-band top, the study from r²SCAN's energies, in the same gap, has (+1/−1) at 5.88 eV.", "At a charge of +1, it has 2 F at 1.12 to 1.17 Å, and 2 F atoms have moved 0.9 Å towards it. At a charge of −1, it has 2 Sc at 2.09 Å and 1 F at 2.24 Å, and one F atom has moved 1.0 Å away from it.", "HSE06 often makes so wide a gap too narrow, by a few tenths of an eV or, in the widest, by over 2 eV, so levels may lie further from one edge or both than is given, and one just inside the true gap may be missed."]}, "run_times": {"this_property": ["Our DFT code, r²SCAN single point (10 atoms, 72 k-points): 8 s on 4 vCPUs (Intel Xeon).", "Our DFT code, HSE06 single point with band energies (10 atoms, 45 k-points, bands at 3 k-points): 15 s on 16 vCPUs (Intel Xeon).", "Our DFT code, r²SCAN single point with band energies (10 atoms, 175 k-points, bands at 4 k-points): 14 s on 4 vCPUs (Intel Xeon).", "Our DFT code, r²SCAN DFPT Γ-point phonons, permittivity and Born charges with their ground state (10 atoms, 72 k-points, further k-points of its own for the field's response): 17 s on 16 vCPUs (AMD EPYC).", "pydefect, finite-size charge corrections, 13 runs: 1 to 3 s each on 4 vCPUs (AMD EPYC), summing to 30 s.", "Its runs, timed or not, include those on the perfect crystal, and the semilocal search for the defect's structures."]}}